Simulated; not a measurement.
{"formula": "Nb2VIr9", "space_group": "P4/mmm", "property": "plasma frequency and Fermi velocity", "method": {"name": "r²SCAN", "program": "The DFT code and BoltzTraP2 26.3.1", "known_error": "In our tests on 28 metals, its plasma frequencies missed the measured ones by 13% in the median and were mostly too high, most of all in the magnets Fe and FeSn, at 1.7 and 2.6 times the measured."}, "notes": ["BoltzTraP2 interpolated the bands from 1836 irreducible k-points. The sums over the Fermi surface are at 300 K, without spin–orbit coupling. The plasma frequency is Drude's, unscreened. All electrons are taken to have one mean free path λ, which isn't calculated. Correlations that make electrons heavier are left out."], "values": {"plasma_frequency_eV": 5.09, "rms_fermi_velocity_1e5_m_per_s": 6.63, "resistivity_times_mean_free_path_1e-16_ohm_m2": 13.3, "lowest_plasma_frequency_eV": 4.53, "highest_plasma_frequency_eV": 5.36, "resistivity_times_mean_free_path_along_best_axis_1e-16_ohm_m2": 12.2, "resistivity_times_mean_free_path_along_worst_axis_1e-16_ohm_m2": 16.4}, "structure": {"cell": {"a": 3.87, "c": 11.611}, "sites": [["Nb", "2g", 0, 0, 0.3309], ["V", "1a", 0, 0, 0], ["Ir", "1c", 0.5, 0.5, 0], ["Ir", "2e", 0, 0.5, 0.5], ["Ir", "2h", 0.5, 0.5, 0.3315], ["Ir", "4i", 0, 0.5, 0.1612]], "relaxed_in": "r²SCAN", "starting_structure": "a calculated one from the Alexandria database"}, "ground_state": {"method": "r²SCAN", "program": "dft", "energy_above_hull_meV_per_atom": 20, "magnetic_order": "none"}, "notes_on_the_results": {"notes": ["The plasma frequency is 5.36 eV in the ab plane and 4.53 along c, with a root mean square of 5.09. On their own k-mesh, these sums have 0.33 states per eV and atom at the Fermi level.", "The resistivity times λ is 12.2 × 10⁻¹⁶ Ω m² in the ab plane and 16.4 along c, with a harmonic mean of 13.3."]}, "run_times": {"this_property": ["r²SCAN single point with band energies (12 atoms, 256 k-points, bands at 56 k-points): 19 s on 4 vCPUs (AMD EPYC).", "r²SCAN single point with band energies, 10 runs (12 atoms, 256 k-points): from 9 s (bands at 126 k-points) to 26 s (bands at 320 k-points) on 16 vCPUs (AMD EPYC), summing to 3.2 min.", "BoltzTraP2, band interpolation and Boltzmann transport, 5 runs (12 atoms): from 6 s (14 bands, 56 irreducible k-points) to 36 s (15 bands, 1,836 irreducible k-points) on 4 vCPUs (AMD EPYC), summing to 70 s.", "Together these used 58 vCPU-minutes."]}}